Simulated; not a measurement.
{"formula": "Na2B12H12", "space_group": "P2_1/c", "property": "relaxed structure and formation energy", "method": {"name": "r²SCAN", "program": "dft", "known_error": "On compounds other than oxides and halides in our tests, it missed measured formation enthalpies by 0.06 eV per atom and volumes by 1.6% on average. Its competing phases and elements may have used any of our builds. Put on one zero, their energies agreed within 0.13 meV per atom in nine of ten, but about one magnetic run in fifty ended in another state."}, "notes": ["The hull is built from a list of measured and predicted phases of these elements, in the same method. Most of those were relaxed by a learned potential and then loosely by DFT, which in a few left the potential's cell as it was.", "The formation energy leaves out zero-point energy, which matters with so much hydrogen.", "A label such as B1 counts that element's sites, in the structure's order.", "The formation energy is relative to bcc Na, α-rhombohedral B and H₂ molecules.", "The gap in r²SCAN is typically 20 to 30% too narrow, by our tests."], "caution": "Some of these results are doubtful; see the notes after them.", "structure": {"cell": {"a": 7.05, "b": 10.478, "c": 9.389, "beta": 132.5}, "sites": [["Na", "4e", 0.1167, 0.1852, 0.4761], ["B", "4e", 0.2098, 0.0278, 0.7799], ["B", "4e", 0.2716, 0.0604, 0.9928], ["B", "4e", 0.2606, 0.6001, 0.4265], ["B", "4e", 0.4196, 0.1546, 0.933], ["B", "4e", 0.4005, 0.6051, 0.3249], ["B", "4e", 0.5012, 0.5515, 0.6712], ["H", "4e", 0.0008, 0.0478, 0.6244], ["H", "4e", 0.1071, 0.0993, 0.9871], ["H", "4e", 0.0906, 0.671, 0.3737], ["H", "4e", 0.3649, 0.2357, 0.3852], ["H", "4e", 0.3319, 0.6793, 0.2011], ["H", "4e", 0.4959, 0.5861, 0.79]], "relaxed_in": "r²SCAN", "before_relaxation": {"source": "a measured one from the Crystallography Open Database", "space_group": "P2_1/c", "cell": {"a": 7.009, "b": 10.654, "c": 9.514, "beta": 132.57}, "sites": [["Na", "4e", 0.1121, 0.1946, 0.4899], ["B", "4e", 0.2058, 0.02, 0.7763], ["B", "4e", 0.2593, 0.0573, 0.9838], ["B", "4e", 0.2634, 0.6027, 0.4293], ["B", "4e", 0.4061, 0.1504, 0.9224], ["B", "4e", 0.4126, 0.6084, 0.3343], ["B", "4e", 0.4992, 0.548, 0.67], ["H", "4e", 0.0021, 0.0338, 0.6213], ["H", "4e", 0.0926, 0.0971, 0.9725], ["H", "4e", 0.0995, 0.6738, 0.3803], ["H", "4e", 0.341, 0.2454, 0.3687], ["H", "4e", 0.3521, 0.6835, 0.2195], ["H", "4e", 0.4986, 0.5812, 0.7877]]}}, "values": {"formation_energy_eV_per_atom": -0.361, "energy_above_hull_meV_per_atom": 0, "cohesive_energy_eV_per_atom": 4.38, "band_gap_eV": 6.05, "gap_is_direct": false, "least_direct_gap_eV": 6.15, "density_g_per_cm3": 1.22, "volume_Å3_per_atom": 9.83, "magnetic_order": "none", "dimensions_of_bonding": 3, "is_polar": false, "nearest_neighbours_Å": {"B–H": 1.2, "Na–H": 2.26}, "neighbours": {"Na": "7 H at 2.26 to 2.55 Å", "B1, B2, B3, B4, B5 and B6": "1 H at 1.20 Å and 5 B at 1.77 to 1.78 Å", "H1": "1 B at 1.20 Å and 2 Na at 2.49 and 2.55 Å", "H2, H4, H5 and H6": "1 B at 1.20 Å and 1 Na at 2.26 to 2.47 Å", "H3": "1 B at 1.20 Å and 1 Na at 2.54 Å"}, "shortest_distances_of_other_pairs_Å": {"Na–B": 2.84}, "lowest_mixture_of_other_formulas": [{"formula": "Na2B10H10", "space_group": "P2_1/c", "share_of_atoms": 0.846, "formation_energy_eV_per_atom": -0.29}, {"formula": "B14H16", "space_group": "C2/c", "share_of_atoms": 0.144, "formation_energy_eV_per_atom": -0.108, "structure_is_by_analogy": true}, {"formula": "B", "share_of_atoms": 0.01}], "energy_above_that_mixture_meV_per_atom": -100}, "measured": ["Measured at 293 K: a = 7.009 Å, b = 10.654 Å, c = 9.514 Å and β = 132.57° (Her et al., The Journal of Physical Chemistry C, 2009; COD 1516434). The relaxed volume is 2.3% smaller. In the measured cell, the relaxed fractional coordinates put every atom within 0.19 Å of its measured place.", "Measured: volume 10.06 Å³/atom (293 K, diffraction)."], "notes_on_the_results": {"notes": ["DFT reaches this structure both by itself and after a learned potential has taken the relaxation's first steps. No distortion of lower symmetry was looked for, except any that an order of spins or orbitals brings, so the crystal may be unstable against one.", "Through its 7 H, Na shares an edge with 1 Na. That count leaves out B.", "Learned potentials relaxed some other structures of this formula and put them higher, and DFT didn't calculate them, so one may still be lower. The nearest is in space group Fm-3, and is estimated to lie about 10 meV per atom higher.", "The relaxed crystal is itself among the listed phases, one from the Materials Project, and the Materials Project or the COD lists a sample in its space group.", "No moments survive from a start with parallel spins.", "The band gap is indirect, from a point near k = (0.3, 0, −0.5) to Γ. The least direct gap lies at Γ. Here k is in the reciprocal axes of the conventional cell."]}, "run_times": {"relaxation_and_ground_state": ["The learned potential PET-MAD, first guess at the structure, which DFT may not use (52 atoms): 22 s on 4 vCPUs (AMD EPYC).", "r²SCAN single point, 3 runs (52 atoms): from 9 s (24 k-points, spin-polarised) to 12 s (72 k-points) on 16 vCPUs (AMD EPYC), summing to 32 s.", "r²SCAN relaxation, 2 runs (52 atoms): 10 s (12 k-points, 5 steps) and 16 s (24 k-points, 7 steps) on 16 vCPUs (AMD EPYC).", "r²SCAN single point with band energies, 2 runs (52 atoms, 24 k-points): 8 s (bands at 27 k-points) and 15 s (bands at 70 k-points) on 16 vCPUs (AMD EPYC).", "Together these used 23 vCPU-minutes."]}}